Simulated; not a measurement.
{"series": "Ions by the loss of Cl from MHMeCl, in the gas", "what_changes": "the central atom, M", "about": "These values are gathered from the members' own records, and the series may have further members that aren't given here. A pair of members is compared in the methods that have both. The methods disagree on it if two put it in opposite orders, each by more than any stated margin, and it's otherwise too close to tell if one is within that margin. Signs are counted likewise. A percentage is null where the mean size is within the margin. Agreement between methods doesn't show that they're right.", "quantities": [{"quantity": "the threshold at 0 K of dissociative attachment, with the electron on what is lost, in eV", "methods_and_checks": ["A threshold is the least energy that an electron has to bring for the parts at rest, with no barrier or resonance calculated, and a negative one means that the step gives out energy. Single points in PySCF, in a triple-zeta basis with diffuse functions (quadruple zeta for CCSD(T)), on ωB97X-D3(BJ) structures, with a shared spin–orbit shift and, unless the value is vertical, zero-point energy. A member may never have been made. Each ion has the lowest form that any start reached. Other isomers weren't searched for, and may lie lower. Thresholds of attachment aren't checked against measurements."], "members": [{"member": "e⁻ + BHMeCl → BHMe + Cl⁻", "ωB97M-V": 1.84, "PBE0-D3(BJ)": 1.78, "r²SCAN-D4": 1.67, "B2GP-PLYP-D3(BJ)": 1.77, "CCSD(T)": 1.8}, {"member": "e⁻ + AlHMeCl → AlHMe + Cl⁻", "ωB97M-V": 1.71, "PBE0-D3(BJ)": 1.56, "r²SCAN-D4": 1.56, "B2GP-PLYP-D3(BJ)": 1.66, "CCSD(T)": 1.69}, {"member": "e⁻ + GaHMeCl → GaHMe + Cl⁻", "ωB97M-V": 1.06, "PBE0-D3(BJ)": 1.07, "r²SCAN-D4": 1.05, "B2GP-PLYP-D3(BJ)": 1.12, "CCSD(T)": 1.13}, {"member": "e⁻ + InHMeCl → InHMe + Cl⁻", "ωB97M-V": 0.71, "PBE0-D3(BJ)": 0.7, "r²SCAN-D4": 0.66, "B2GP-PLYP-D3(BJ)": 0.73, "CCSD(T)": 0.74}, {"member": "e⁻ + SiHMeCl → SiHMe + Cl⁻", "ωB97M-V": 0.08, "PBE0-D3(BJ)": 0.42, "r²SCAN-D4": 0.52, "B2GP-PLYP-D3(BJ)": 0.27, "CCSD(T)": 0.17}, {"member": "e⁻ + GeHMeCl → GeHMe + Cl⁻", "ωB97M-V": -0.52, "PBE0-D3(BJ)": -0.3, "r²SCAN-D4": -0.24, "B2GP-PLYP-D3(BJ)": -0.4, "CCSD(T)": -0.48}], "agreement": {"margin": 0.05, "all methods": {"on_each_member's_sign": {"agree": 6, "disagree": 0}, "on_each_pair's_order": {"agree": 15, "disagree": 0}}, "PBE0-D3(BJ) against ωB97M-V": {"on_each_member's_sign": {"agree": 6, "disagree": 0}, "on_each_pair's_order": {"agree": 15, "disagree": 0}, "mean_difference": 0.0583, "mean_absolute_difference_as_percent_of_the_mean_size": 13.3, "mean_absolute_difference_in_changes_between_members_as_percent_of_their_mean_size": 19.4}, "r²SCAN-D4 against ωB97M-V": {"on_each_member's_sign": {"agree": 6, "disagree": 0}, "on_each_pair's_order": {"agree": 15, "disagree": 0}, "mean_difference": 0.0567, "mean_absolute_difference_as_percent_of_the_mean_size": 18.6, "mean_absolute_difference_in_changes_between_members_as_percent_of_their_mean_size": 25.7}, "B2GP-PLYP-D3(BJ) against ωB97M-V": {"on_each_member's_sign": {"agree": 6, "disagree": 0}, "on_each_pair's_order": {"agree": 15, "disagree": 0}, "mean_difference": 0.045, "mean_absolute_difference_as_percent_of_the_mean_size": 8.6, "mean_absolute_difference_in_changes_between_members_as_percent_of_their_mean_size": 10.9}, "CCSD(T) against ωB97M-V": {"on_each_member's_sign": {"agree": 6, "disagree": 0}, "on_each_pair's_order": {"agree": 15, "disagree": 0}, "mean_difference": 0.0283, "mean_absolute_difference_as_percent_of_the_mean_size": 4.9, "mean_absolute_difference_in_changes_between_members_as_percent_of_their_mean_size": 5.5}}}, {"quantity": "the threshold at 0 K of dissociative ionisation, in eV", "methods_and_checks": ["A threshold is the least energy that an electron has to bring for the parts at rest, with no barrier or resonance calculated, and a negative one means that the step gives out energy. Single points in PySCF, in a triple-zeta basis with diffuse functions (quadruple zeta for CCSD(T)), on ωB97X-D3(BJ) structures, with a shared spin–orbit shift and, unless the value is vertical, zero-point energy. A member may never have been made. Each ion has the lowest form that any start reached. Other isomers weren't searched for, and may lie lower. The check that follows covers only the members that are marked as within it. On 16 measured thresholds of dissociative ionisation (of halomethanes, three hydrides and three carbonyls), ωB97M-V is off by a mean of 0.25 eV (2.1%), which passes the limit of 3% that was set beforehand, as do its trends."], "members": [{"member": "e⁻ + BHMeCl → BHMe⁺ + Cl + 2 e⁻", "ωB97M-V": 12.26, "PBE0-D3(BJ)": 12.37, "r²SCAN-D4": 12.37, "B2GP-PLYP-D3(BJ)": 12.22, "CCSD(T)": 12.3}, {"member": "e⁻ + AlHMeCl → AlHMe⁺ + Cl + 2 e⁻", "ωB97M-V": 11.75, "PBE0-D3(BJ)": 11.76, "r²SCAN-D4": 11.87, "B2GP-PLYP-D3(BJ)": 11.71, "CCSD(T)": 11.81}, {"member": "e⁻ + GaHMeCl → GaHMe⁺ + Cl + 2 e⁻", "ωB97M-V": 11.03, "PBE0-D3(BJ)": 11.03, "r²SCAN-D4": 11.16, "B2GP-PLYP-D3(BJ)": 11.0, "CCSD(T)": 11.09}, {"member": "e⁻ + InHMeCl → InHMe⁺ + Cl + 2 e⁻", "ωB97M-V": 10.51, "PBE0-D3(BJ)": 10.45, "r²SCAN-D4": 10.55, "B2GP-PLYP-D3(BJ)": 10.42, "CCSD(T)": 10.5}, {"member": "e⁻ + SiHMeCl → SiHMe⁺ + Cl + 2 e⁻", "ωB97M-V": 11.97, "PBE0-D3(BJ)": 12.1, "r²SCAN-D4": 12.17, "B2GP-PLYP-D3(BJ)": 11.97, "CCSD(T)": 12.07}, {"member": "e⁻ + GeHMeCl → GeHMe⁺ (rearranged) + Cl + 2 e⁻", "note": "GeHMe⁺ has 1 stretched or broken Ge–H bond (2.23 Å) and 1 new C–H contact at a bonding distance (1.11 Å). So this value isn't comparable with an intact ion's.", "ωB97M-V": 11.2, "PBE0-D3(BJ)": 11.39, "r²SCAN-D4": 11.61, "B2GP-PLYP-D3(BJ)": 11.29, "CCSD(T)": 11.36}], "agreement": {"margin": 0.05, "all methods": {"on_each_member's_sign": {"agree": 6, "disagree": 0}, "on_each_pair's_order": {"agree": 15, "disagree": 0}}, "PBE0-D3(BJ) against ωB97M-V": {"on_each_member's_sign": {"agree": 6, "disagree": 0}, "on_each_pair's_order": {"agree": 15, "disagree": 0}, "mean_difference": 0.0633, "mean_absolute_difference_as_percent_of_the_mean_size": 0.7, "mean_absolute_difference_in_changes_between_members_as_percent_of_their_mean_size": 14.4}, "r²SCAN-D4 against ωB97M-V": {"on_each_member's_sign": {"agree": 6, "disagree": 0}, "on_each_pair's_order": {"agree": 15, "disagree": 0}, "mean_difference": 0.168, "mean_absolute_difference_as_percent_of_the_mean_size": 1.5, "mean_absolute_difference_in_changes_between_members_as_percent_of_their_mean_size": 17.6}, "B2GP-PLYP-D3(BJ) against ωB97M-V": {"on_each_member's_sign": {"agree": 6, "disagree": 0}, "on_each_pair's_order": {"agree": 15, "disagree": 0}, "mean_difference": -0.0183, "mean_absolute_difference_as_percent_of_the_mean_size": 0.4, "mean_absolute_difference_in_changes_between_members_as_percent_of_their_mean_size": 8.5}, "CCSD(T) against ωB97M-V": {"on_each_member's_sign": {"agree": 6, "disagree": 0}, "on_each_pair's_order": {"agree": 15, "disagree": 0}, "mean_difference": 0.0683, "mean_absolute_difference_as_percent_of_the_mean_size": 0.6, "mean_absolute_difference_in_changes_between_members_as_percent_of_their_mean_size": 8.5}}}, {"quantity": "the threshold at 0 K of dissociative attachment, with the electron on what remains, in eV", "methods_and_checks": ["A threshold is the least energy that an electron has to bring for the parts at rest, with no barrier or resonance calculated, and a negative one means that the step gives out energy. Single points in PySCF, in a triple-zeta basis with diffuse functions (quadruple zeta for CCSD(T)), on ωB97X-D3(BJ) structures, with a shared spin–orbit shift and, unless the value is vertical, zero-point energy. A member may never have been made. Each ion has the lowest form that any start reached. Other isomers weren't searched for, and may lie lower. Thresholds of attachment aren't checked against measurements."], "members": [{"member": "e⁻ + BHMeCl → BHMe⁻ + Cl", "ωB97M-V": 5.38, "PBE0-D3(BJ)": 5.43, "r²SCAN-D4": 5.42, "B2GP-PLYP-D3(BJ)": 5.39, "CCSD(T)": 5.24}, {"member": "e⁻ + AlHMeCl → AlHMe⁻ + Cl", "ωB97M-V": 4.33, "PBE0-D3(BJ)": 4.25, "r²SCAN-D4": 4.36, "B2GP-PLYP-D3(BJ)": 4.35, "CCSD(T)": 4.22}, {"member": "e⁻ + GaHMeCl → GaHMe⁻ + Cl", "ωB97M-V": 3.61, "PBE0-D3(BJ)": 3.64, "r²SCAN-D4": 3.68, "B2GP-PLYP-D3(BJ)": 3.68, "CCSD(T)": 3.59}, {"member": "e⁻ + InHMeCl → InHMe⁻ + Cl", "ωB97M-V": 3.03, "PBE0-D3(BJ)": 3.02, "r²SCAN-D4": 3.03, "B2GP-PLYP-D3(BJ)": 2.99, "CCSD(T)": 2.93}, {"member": "e⁻ + SiHMeCl → SiHMe⁻ + Cl", "ωB97M-V": 3.06, "PBE0-D3(BJ)": 3.1, "r²SCAN-D4": 3.13, "B2GP-PLYP-D3(BJ)": 3.11, "CCSD(T)": 2.98}, {"member": "e⁻ + GeHMeCl → GeHMe⁻ + Cl", "ωB97M-V": 2.36, "PBE0-D3(BJ)": 2.39, "r²SCAN-D4": 2.38, "B2GP-PLYP-D3(BJ)": 2.38, "CCSD(T)": 2.28}], "agreement": {"margin": 0.05, "all methods": {"on_each_member's_sign": {"agree": 6, "disagree": 0}, "on_each_pair's_order": {"agree": 14, "disagree": 0, "too_close_to_tell": 1}}, "PBE0-D3(BJ) against ωB97M-V": {"on_each_member's_sign": {"agree": 6, "disagree": 0}, "on_each_pair's_order": {"agree": 14, "disagree": 0, "too_close_to_tell": 1}, "mean_difference": 0.01, "mean_absolute_difference_as_percent_of_the_mean_size": 1.1, "mean_absolute_difference_in_changes_between_members_as_percent_of_their_mean_size": 4.1}, "r²SCAN-D4 against ωB97M-V": {"on_each_member's_sign": {"agree": 6, "disagree": 0}, "on_each_pair's_order": {"agree": 14, "disagree": 0, "too_close_to_tell": 1}, "mean_difference": 0.0383, "mean_absolute_difference_as_percent_of_the_mean_size": 1.1, "mean_absolute_difference_in_changes_between_members_as_percent_of_their_mean_size": 2.6}, "B2GP-PLYP-D3(BJ) against ωB97M-V": {"on_each_member's_sign": {"agree": 6, "disagree": 0}, "on_each_pair's_order": {"agree": 14, "disagree": 0, "too_close_to_tell": 1}, "mean_difference": 0.0217, "mean_absolute_difference_as_percent_of_the_mean_size": 1.0, "mean_absolute_difference_in_changes_between_members_as_percent_of_their_mean_size": 3.4}, "CCSD(T) against ωB97M-V": {"on_each_member's_sign": {"agree": 6, "disagree": 0}, "on_each_pair's_order": {"agree": 14, "disagree": 0, "too_close_to_tell": 1}, "mean_difference": -0.0883, "mean_absolute_difference_as_percent_of_the_mean_size": 2.4, "mean_absolute_difference_in_changes_between_members_as_percent_of_their_mean_size": 3.6}}}]}